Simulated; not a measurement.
{"formula": "C6H18N4O7S2", "space_group": "P-1", "property": "spin–orbit splittings at the band edges", "method": {"name": "r²SCAN with spin–orbit coupling", "program": "dft", "known_error": "In our tests on 11 semiconductors with no atom heavier than tellurium, r²SCAN's split-off energies were typically 5% under the measured ones (in Carrier and Wei, arXiv:cond-mat/0403409), while its gaps are usually too narrow, and its spin splittings have had only one test against measurement (Sakano et al., arXiv:1205.3005)."}, "notes": ["The bands, and so the gap, were made self-consistent with spin–orbit coupling, with no atom moved.", "The crystal has an inversion, which with time reversal keeps every level twofold, so no band's spins are split.", "Coordinates of k are in the reciprocal axes of the conventional cell.", "The remaining notes are on the crystal's structure and ground state.", "In a crystal of molecules, the gap in r²SCAN+rVV10 was typically 35 to 45% narrower than by G₀W₀ in our tests."], "values": {"r²SCAN_gap_without_the_coupling_eV": 3.96, "r²SCAN_gap_with_the_coupling_eV": 3.96, "valence_top_at": "Γ", "conduction_bottom_at": "near k = (0.29, 0.08, −0.54)", "valence_spin_splitting_meV": 0, "valence_spin_splitting_coefficient_α_eV_Å": 0, "conduction_spin_splitting_meV": 0, "conduction_spin_splitting_coefficient_α_eV_Å": 0}, "structure": {"cell": {"a": 5.631, "b": 10.41, "c": 11.615, "alpha": 105.52, "beta": 101.76, "gamma": 97.95}, "sites": [["C", "2i", 0.0922, 0.3012, 0.0196], ["C", "2i", 0.1903, 0.2875, 0.3675], ["C", "2i", 0.2369, 0.6751, 0.1452], ["C", "2i", 0.3256, 0.838, 0.0343], ["C", "2i", 0.3174, 0.1794, 0.527], ["C", "2i", 0.3775, 0.6571, 0.5109], ["H", "2i", 0.0326, 0.3772, 0.086], ["H", "2i", 0.0342, 0.2039, 0.3164], ["H", "2i", 0.0945, 0.6252, 0.1786], ["H", "2i", 0.1366, 0.3591, 0.4401], ["H", "2i", 0.1441, 0.1055, 0.486], ["H", "2i", 0.1624, 0.2277, 0.0616], ["H", "2i", 0.2292, 0.3503, 0.9827], ["H", "2i", 0.2342, 0.698, 0.4632], ["H", "2i", 0.2548, 0.9142, 0.997], ["H", "2i", 0.2591, 0.3392, 0.3075], ["H", "2i", 0.2953, 0.6013, 0.0766], ["H", "2i", 0.293, 0.2663, 0.5969], ["H", "2i", 0.3191, 0.6192, 0.5817], ["H", "2i", 0.3616, 0.7576, 0.9621], ["H", "2i", 0.3971, 0.7324, 0.2199], ["H", "2i", 0.4274, 0.5778, 0.4433], ["H", "2i", 0.4627, 0.1332, 0.5661], ["H", "2i", 0.4935, 0.8826, 0.1081], ["O", "2i", 0.0562, 0.0128, 0.8735], ["O", "2i", 0.1125, 0.4872, 0.6849], ["O", "2i", 0.1319, 0.1794, 0.7609], ["O", "2i", 0.2879, 0.9157, 0.618], ["O", "2i", 0.3029, 0.5237, 0.8771], ["O", "2i", 0.4652, 0.1482, 0.2116], ["O", "2i", 0.5118, 0.5045, 0.738], ["N", "2i", 0.134, 0.7716, 0.0833], ["N", "2i", 0.2806, 0.9674, 0.3011], ["N", "2i", 0.3086, 0.5053, 0.7666], ["N", "2i", 0.3943, 0.2332, 0.4305], ["S", "2i", 0.0348, 0.9017, 0.196], ["S", "2i", 0.478, 0.0972, 0.315]], "relaxed_in": "r²SCAN+rVV10", "starting_structure": "a measured one from the Crystallography Open Database"}, "ground_state": {"method": "r²SCAN+rVV10", "program": "dft", "energy_above_hull_meV_per_atom": 354, "magnetic_order": "none"}, "notes_on_the_results": {"notes": ["Without the coupling, neither edge is a threefold level that lies clear of the other bands, so no split-off energy is given."]}, "run_times": {"this_property": ["r²SCAN single point, 2 runs (74 atoms): 23 s (16 k-points) and 50 s (72 k-points) on 16 vCPUs (Intel Xeon).", "r²SCAN single point with band energies, 3 runs (74 atoms, 16 k-points): from 13 s (bands at 32 k-points) to 2.4 min (bands at 81 k-points) on 16 vCPUs, summing to 2.8 min.", "r²SCAN+SOC single point with band energies (74 atoms, 16 k-points, with a search for the band edges over many further k-points): 41 s on 16 vCPUs (Intel Xeon).", "Together these used 76 vCPU-minutes."]}}